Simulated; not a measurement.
{"film": "amorphous In₂O₃", "guest": "Cu", "charge": "+2", "method": "Plane-wave PAW DFT in our DFT code, at Γ, in fixed periodic cells with one added atom of the guest. Many starts were proposed by a learned potential, and r²SCAN found every structure here, with a cutoff of 330 eV, coarse grids and a held total spin. Energies are single points at those structures, with a free spin and the program's search for lower electronic states, in r²SCAN, r²SCAN+rVV10 and PBEsol at 570 eV, and in HSE06 and DD-PBE0 at 510 eV. (The cutoffs are smooth, and the program's warnings quote their upper ends, 10% higher.) Another method may prefer another site, spin or path than r²SCAN's. DD-PBE0 is PBE0 with 1/ε∞ of exact exchange, here 0.23. A full shell with a wide gap was tested for a magnetic state only in r²SCAN. There is no spin–orbit coupling, and no thermal or zero-point term. A cell's highest filled and lowest empty Kohn–Sham levels are given where they lie at the guest, shifted for its images, which can put them outside the gap.", "cells": "The film is modelled by 6 periodic cells, with no surface, which were chosen from 8 for a low energy and a wide gap. First the learned potential PET-MAD-S 1.6 quenched them from the melt at a median rate of about 60 K/ps, with springs to keep hot anions from pairing. r²SCAN, in an earlier build of our DFT code, then aged each by keeping whichever of over 100 local disturbances lowered it, and r²SCAN+rVV10 relaxed it to zero stress. This record uses 2 of them.", "check_against_measurements": "This film and charge haven't been checked. In the method's main check, which it missed, singly charged ions' barriers in SiO₂ and As₂Se₃ were about a quarter too low. Six looser comparisons were from 56% too low to 31% too high, and four disputed or doubtful measurements were missed by factors of 2 to 9.", "known_errors": "Cells' barriers scatter by a median 21% of their mean. A missed chain leaves a barrier too high, and a missed site too low. Searched twice as hard from another seed, 11 barriers under 2.8 eV moved by a mean of 7% (37% at worst). Higher ones are usually too high: 11 moved by a mean of 12% (39% at worst), mostly downwards. The RPA, at r²SCAN's structures, differed from 113 full shells' barriers by a mean of 4%, and VASP's r²SCAN from 14 barriers by 1%. In cells four times as large, 9 barriers at charge +1 moved by a mean of 1.4%, and 3 other saddles weren't found again. Real films have rarer and deeper traps, and other defects, than a few small cells do.", "film_alone": {"atoms_in_a_cell": {"In": 42, "O": 63}, "density_g_per_cm3": 7.13, "r²SCAN_permittivity_at_Γ_as_a_median_of_three_cells": {"static": 15.25, "optical": 4.4}, "gap_at_Γ_eV": {"r²SCAN": 1.14, "r²SCAN+rVV10": 1.1, "PBEsol": 0.56, "HSE06": 2.1, "DD-PBE0": 2.64}}, "definitions": "A cell's barrier is the highest top on the lowest chain of hops found that takes the guest from its lowest site to a site at least 10 Å away, and counts from the lowest site. The search, in r²SCAN, pulled the guest from the low sites in many directions, ran elastic bands between some of them, converged the saddles that mattered, and relaxed to both sides of each. The other methods were run only at the first site and r²SCAN's one or two highest tops, so they can miss their own highest. It's that atom's own barrier, with no field and no other defect. The charge is the whole cell's, and the barrier has no correction for its images. The film's strain energy is that of its atoms as they stand, with the guest taken away, over the untouched film. Its lasting change compares the last site with the first, each emptied and relaxed. Two of the film's atoms count as bonded up to 0.33 Å over their covalent radii's sum, unless both are Si, Ge, B or P and they share two or more N, O or C neighbours. A bond is listed as broken or made only if their distance also changes by over 0.5 Å, and a metal's contacts with metals, Si or Ge aren't listed.", "this_charge's_mean_energy_over_the_stablest_at_mid-gap_eV": {"r²SCAN": 0.0, "HSE06": 0.0}, "mean_barrier_eV": {"r²SCAN": 2.07, "r²SCAN+rVV10": 2.06, "PBEsol": 2.06, "HSE06": 2.04, "DD-PBE0": 2.03}, "methods_spread_percent_of_r²SCAN's": 2, "methods_agree_on_the_cells'_order": true, "rates": {"about": "log₁₀ of the rate a second of such a move, from each method's mean barrier, with an assumed prefactor of 10¹³ a second, no field, and the film and the charge unchanged. An error of 0.2 eV is 1.5 powers of ten at 400 °C.", "100 °C": {"r²SCAN": -15.0, "r²SCAN+rVV10": -14.8, "PBEsol": -14.8, "HSE06": -14.6, "DD-PBE0": -14.4, "r²SCAN's_slowest_and_fastest_cells": [-22.4, -7.4]}, "400 °C": {"r²SCAN": -2.5, "r²SCAN+rVV10": -2.4, "PBEsol": -2.4, "HSE06": -2.3, "DD-PBE0": -2.2, "r²SCAN's_slowest_and_fastest_cells": [-6.6, 1.7]}}, "by_cell": {"cell 1": {"search": "373 pulls and 20 bands met 152 sites and 34 converged saddles, in 13,111 force calls, of which the last 3,909 gained little or nothing.", "barrier_eV": {"r²SCAN": 1.51, "r²SCAN+rVV10": 1.5, "PBEsol": 1.47, "HSE06": 1.53, "DD-PBE0": 1.52}, "r²SCAN": {"lowest_site": {"film's_bonds_changed": {"broken": {"In–O": 3}, "made": {"In–O": 1}}, "neighbours_Å": "O 1.90, O 1.93, O 1.94, O 1.95, In 2.59", "guest's_Bader_charge_e": 1.08, "cell's_moment_μB": 1.0, "guest's_Hirshfeld_moment_μB": 0.6, "highest_filled_level": {"over_the_film's_valence_edge_eV": 0.15, "share_on_the_guest": 0.33}, "film's_strain_energy_eV": 2.93, "atoms_within_3.6_Å_of_the_guest_xyz": "O 0.71 -1.76 0.10; O -0.75 1.44 -1.03; O 1.77 0.74 -0.30; O -1.71 -0.74 0.57; In -1.98 -0.39 -1.63; O 0.51 -0.22 2.61; In -0.46 -2.04 1.84; In 1.82 1.34 1.80; In 2.54 -1.17 -0.89; In 1.18 1.80 -2.08; O -0.61 -1.59 -2.74; O 0.24 2.85 1.57; In -1.50 2.89 0.38; O -2.32 1.57 2.01"}, "highest_top": {"distance_from_the_lowest_site_Å": 6.6, "film's_bonds_changed_since_then": {"broken": {"In–O": 8}, "made": {"In–O": 9}}, "neighbours_Å": "O 1.85, O 1.88, O 2.02, O 2.24, In 2.58", "guest's_Bader_charge_e": 1.11, "cell's_moment_μB": 1.0, "guest's_Hirshfeld_moment_μB": 0.63, "highest_filled_level": {"over_the_film's_valence_edge_eV": -0.29, "share_on_the_guest": 0.42}, "film's_strain_energy_eV": 3.9, "atoms_within_3.6_Å_of_the_guest_xyz": "O 1.35 0.98 -0.81; O -1.05 -1.49 0.46; O -0.71 0.81 1.70; O -1.66 1.10 -1.02; In 0.79 -2.00 1.43; O 1.51 -1.85 -1.14; O 2.42 -0.76 1.27; In 0.00 1.72 -2.28; In -3.00 -0.56 -0.85; In -2.21 2.21 0.73; In 3.09 -0.44 -0.77; In -2.11 -0.79 2.35; O -0.58 -0.16 -3.21; In 2.37 2.56 0.26; In 0.52 1.40 3.27"}, "hops": [{"top_eV": 1.37, "neighbours_at_the_top_Å": "O 1.85, O 1.88, O 1.99, O 2.41, In 2.44, In 2.68", "next_site_eV": 0.37, "neighbours_there_Å": "O 1.84, O 1.87, O 1.87, O 2.55, In 2.60", "guest_moves_Å": 3.4, "film's_largest_move_Å": 1.0, "lesser_sites_passed": 1}, {"top_eV": 1.4, "neighbours_at_the_top_Å": "O 1.89, O 1.95, O 2.01, O 2.03, O 2.31, In 2.53", "next_site_eV": 0.78, "neighbours_there_Å": "O 1.89, O 1.93, O 2.02, O 2.13, In 2.70", "guest_moves_Å": 3.0, "film's_largest_move_Å": 1.8, "lesser_sites_passed": 3}, {"top_eV": 1.14, "neighbours_at_the_top_Å": "O 1.85, O 1.91, O 2.04, O 2.19, In 2.70", "next_site_eV": 0.76, "neighbours_there_Å": "O 1.87, O 1.88, O 2.07, O 2.20", "guest_moves_Å": 1.4, "film's_largest_move_Å": 1.1, "lesser_sites_passed": 1}, {"top_eV": 1.51, "neighbours_at_the_top_Å": "O 1.85, O 1.88, O 2.02, O 2.24, In 2.58", "next_site_eV": 0.59, "neighbours_there_Å": "O 1.93, O 1.97, O 1.98, O 1.98, In 2.63", "guest_moves_Å": 1.5, "film's_largest_move_Å": 1.5, "lesser_sites_passed": 1}, {"top_eV": 1.18, "neighbours_at_the_top_Å": "O 1.94, O 1.97, O 2.00, O 2.23, O 2.51, In 2.65", "next_site_eV": 0.67, "neighbours_there_Å": "O 1.91, O 1.95, O 1.96, O 2.05, In 2.60", "guest_moves_Å": 1.7, "film's_largest_move_Å": 1.2}, {"top_eV": 1.32, "neighbours_at_the_top_Å": "O 1.81, O 1.90, O 2.02, O 2.17", "next_site_eV": 1.1, "neighbours_there_Å": "O 1.82, O 1.90, O 2.01, O 2.05, In 2.57, In 2.59", "guest_moves_Å": 2.0, "film's_largest_move_Å": 0.8, "lesser_sites_passed": 3}], "film's_bonds_changed_at_the_end": {"broken": {"In–O": 5}, "made": {"In–O": 5}}, "lasting_change_in_the_film_eV": 0.0}}, "cell 2": {"search": "3 paths that a learned potential proposed, 357 pulls and 18 bands met 186 sites and 38 converged saddles, in 15,916 force calls, of which the last 4,114 gained little or nothing.", "barrier_eV": {"r²SCAN": 2.62, "r²SCAN+rVV10": 2.63, "PBEsol": 2.65, "HSE06": 2.54, "DD-PBE0": 2.55}, "r²SCAN": {"lowest_site": {"film's_bonds_changed": {"broken": {"In–O": 11}, "made": {"In–O": 11}}, "neighbours_Å": "O 1.93, O 1.93, O 1.94, O 1.95", "guest's_Bader_charge_e": 1.13, "cell's_moment_μB": 1.0, "guest's_Hirshfeld_moment_μB": 0.63, "highest_filled_level": {"over_the_film's_valence_edge_eV": 0.37, "share_on_the_guest": 0.36}, "film's_strain_energy_eV": 2.75, "atoms_within_3.6_Å_of_the_guest_xyz": "O -0.91 -0.86 1.46; O 1.10 1.25 -0.97; O -1.60 0.75 -0.79; O 1.61 -0.99 0.47; O 0.08 -2.38 -1.11; O 0.08 2.37 1.32; In 2.06 1.78 0.85; In 0.37 -2.74 0.97; In -2.87 -0.40 0.57; In 2.00 -1.59 -1.50; In -0.57 2.82 -0.78; In 0.37 -0.45 3.21; O 2.17 0.47 2.53; In -2.13 -0.32 -2.62"}, "highest_top": {"distance_from_the_lowest_site_Å": 8.6, "film's_bonds_changed_since_then": {"broken": {"In–O": 14}, "made": {"In–O": 13}}, "neighbours_Å": "O 1.87, O 1.90, O 1.99, O 2.56", "guest's_Bader_charge_e": 1.07, "cell's_moment_μB": 1.0, "guest's_Hirshfeld_moment_μB": 0.6, "film's_strain_energy_eV": 4.25, "atoms_within_3.6_Å_of_the_guest_xyz": "O 0.19 1.73 0.68; O 1.48 -0.60 1.03; O 0.69 -1.07 -1.53; O -2.42 0.77 0.35; O -1.70 -2.10 0.70; In -0.08 -2.76 -0.48; In -0.06 2.68 -1.10; In 1.67 1.33 2.03; O -1.80 -0.92 -2.32; In -0.23 0.28 -3.11; O -1.49 1.83 -2.37; O 1.28 1.85 -2.50; In -2.71 -0.48 1.97"}, "hops": [{"top_eV": 0.91, "top_is": "a site with next to no barrier beside it", "neighbours_at_the_top_Å": "O 1.86, O 1.89, O 1.96, O 2.20, O 2.51", "next_site_eV": 0.22, "neighbours_there_Å": "O 1.93, O 1.93, O 1.93, O 1.93", "guest_moves_Å": 0.0, "film's_largest_move_Å": 0.6, "lesser_sites_passed": 1}, {"top_eV": 2.11, "neighbours_at_the_top_Å": "O 1.81, O 1.84, O 2.00, In 2.58", "next_site_eV": 0.17, "neighbours_there_Å": "O 1.93, O 1.95, O 1.98, O 2.02", "guest_moves_Å": 4.0, "film's_largest_move_Å": 2.4, "lesser_sites_passed": 8}, {"top_eV": 2.26, "neighbours_at_the_top_Å": "O 1.80, O 1.90, O 2.02, O 2.24, In 2.65", "next_site_eV": 0.35, "neighbours_there_Å": "O 1.93, O 1.94, O 1.98, O 2.04, O 2.23", "guest_moves_Å": 4.0, "film's_largest_move_Å": 2.5, "lesser_sites_passed": 2}, {"top_eV": 2.21, "top_is": "the highest point of a pull or a band, as no saddle converged", "neighbours_at_the_top_Å": "O 1.87, O 2.00, O 2.08, O 2.15, O 2.45, In 2.63", "next_site_eV": 0.59, "neighbours_there_Å": "O 1.89, O 1.89, O 1.99, O 2.21", "guest_moves_Å": 3.1, "film's_largest_move_Å": 2.8, "lesser_sites_passed": 4}, {"top_eV": 2.62, "neighbours_at_the_top_Å": "O 1.87, O 1.90, O 1.99, O 2.56", "next_site_eV": 0.69, "neighbours_there_Å": "O 1.91, O 1.95, O 1.97, O 2.00", "guest_moves_Å": 4.7, "film's_largest_move_Å": 1.7, "lesser_sites_passed": 5}, {"top_eV": 1.64, "top_is": "a site with next to no barrier beside it", "neighbours_at_the_top_Å": "O 1.93, O 1.96, O 2.05, O 2.09, O 2.41, In 2.56", "next_site_eV": 1.64, "neighbours_there_Å": "O 1.93, O 1.96, O 2.05, O 2.09, O 2.41, In 2.56", "guest_moves_Å": 1.5, "film's_largest_move_Å": 0.7}], "film's_bonds_changed_at_the_end": {"broken": {"In–O": 9}, "made": {"In–O": 10}}, "lasting_change_in_the_film_eV": -0.42}}}, "run_times": ["further relaxations at one charge, in r²SCAN at the searches' cutoff, in our DFT code, 2 runs (106 atoms): 3,677 to 4,501 s each on 16 vCPUs (Intel Xeon).", "a stretch of the search for hops, in r²SCAN at the searches' cutoff, in our DFT code, 7 runs (106 atoms): 4,778 to 10,180 s each on 16 vCPUs (Intel Xeon).", "a stretch of the search for hops, in r²SCAN at the searches' cutoff, in our DFT code, 2 runs (106 atoms): 1,149 to 2,373 s each on one H100.", "bands that could complete a lower chain, in r²SCAN at the searches' cutoff, in our DFT code, 2 runs (106 atoms): 104 to 119 s each on one H100.", "single points in r²SCAN, with the search for lower states, in our DFT code, 8 runs (105 to 106 atoms): 85 to 1,401 s each on 8 vCPUs (AMD EPYC, Intel Xeon).", "single points in r²SCAN, then r²SCAN+rVV10, then PBEsol, with the search for lower states, in our DFT code, 5 runs (106 atoms): 164 to 460 s each on 8 vCPUs (AMD EPYC, Intel Xeon).", "single points in HSE06, then DD-PBE0, with the search for lower states, in our DFT code, 5 runs (106 atoms): 25 to 31 s each on one H100.", "relaxations of the film with the guest taken out, in r²SCAN at the searches' cutoff, in our DFT code, 2 runs (105 atoms): 261 to 334 s each on 4 vCPUs (AMD EPYC).", "searches for saddles and their ends with a learned potential, and not DFT, 2 runs (106 atoms): 274 to 350 s each on one shared H100.", "saddles from proposed paths, in r²SCAN at the searches' cutoff, in our DFT code (106 atoms): 4,295 s on 16 vCPUs (Intel Xeon)."]}